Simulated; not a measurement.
{"formula": "CaHfRuO6", "space_group": "P-31c", "property": "band gap", "method": {"name": "HSE06, without phonons or spin–orbit coupling", "program": "dft", "known_error": "In our one test on a magnet of a 4d or 5d metal HSE06's gap was about 2 eV wider than the measured one, and in 44 magnetic insulators of 3d metals it missed by 0.7 eV on average."}, "notes": ["The least direct gap is taken within one spin.", "HSE06's band edges were sought on its k-mesh, at points where the ground state's bands lie at or near their edges, and where its own levels pointed to a narrower gap. So a place that symmetry doesn't fix is usually taken from those bands, and is only rough.", "Coordinates of k are in the reciprocal axes of the conventional cell.", "The remaining notes are on the crystal's structure and ground state.", "Without a U, r²SCAN can turn an insulating oxide or halide with moments into a metal.", "The magnetic orders were compared without spin–orbit coupling, which is strong on Ru, and can change which is lowest.", "r²SCAN can give a metal moments that are too large, or that the real one lacks, and can choose the wrong order."], "caution": "Some of these results are doubtful; see the notes after them.", "values": {"band_gap_eV": 0.43, "gap_type": "indirect", "valence_top_at": "near k = (0.28, 0.24, 0.12)", "conduction_bottom_at": "Γ", "least_direct_gap_eV": 0.52, "least_direct_gap_at": "Γ"}, "structure": {"cell": {"a": 5.278, "c": 9.804}, "sites": [["Ca", "2b", 0, 0, 0], ["Hf", "2c", "1/3", "2/3", 0.25], ["Ru", "2d", "2/3", "1/3", 0.25], ["O", "12i", 0.0222, 0.3759, 0.6407]], "relaxed_in": "r²SCAN", "starting_structure": "a calculated one from the Alexandria database"}, "ground_state": {"method": "r²SCAN", "program": "dft", "energy_above_hull_meV_per_atom": 115, "band_gap_eV": 0.0, "band_gap_with_spin_orbit_eV": 0.0, "magnetic_order": "ferromagnetic"}, "notes_on_the_results": {"notes": ["Both edges belong to the majority spin.", "HSE06 can hold up moments and open a false gap in a compound of a 4d or 5d metal that is really a metal, as many ruthenates and molybdates are.", "The remaining notes are on the crystal's structure and ground state.", "The Ru ions lie on a symmetry axis and, by a rough count from the net moment, may have their d level partly filled. Uniform strains that split it led to no clearly lower state, but no run started from a Jahn–Teller distortion that alternates from ion to ion. So r²SCAN could have missed a gap that needs such a distortion, or an order of the orbitals or charges."]}, "run_times": {"this_property": ["HSE06 single point with band energies, 3 runs (18 atoms, 75 k-points, spin-polarised): from 86 s (bands at 3 k-points) to 1.7 min (bands at 9 k-points) on 16 vCPUs (AMD EPYC), summing to 4.6 min.", "PBEsol+U single point, 6 runs (18 atoms, 12 k-points, spin-polarised): 7 to 13 s each on 4 vCPUs (AMD EPYC), summing to 61 s.", "PBEsol+U search for the lowest filling of the orbitals (18 atoms, 12 k-points, spin-polarised, light settings): 1.8 min on 4 vCPUs (AMD EPYC).", "Together these used 85 vCPU-minutes."]}}